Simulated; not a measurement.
{"formula": "CsThReN4", "space_group": "P2_1/m", "property": "spin–orbit splittings at the band edges", "method": {"name": "r²SCAN with spin–orbit coupling", "program": "dft", "known_error": "In our tests on 11 semiconductors with no atom heavier than tellurium, r²SCAN's split-off energies were typically 5% under the measured ones (in Carrier and Wei, arXiv:cond-mat/0403409), while its gaps are usually too narrow, and its spin splittings have had only one test against measurement (Sakano et al., arXiv:1205.3005)."}, "notes": ["The bands, and so the gap, were made self-consistent with spin–orbit coupling, with no atom moved.", "The crystal has an inversion, which with time reversal keeps every level twofold, so no band's spins are split.", "Coordinates of k are in the reciprocal axes of the conventional cell.", "The remaining notes are on the crystal's structure and ground state.", "The gap in r²SCAN is typically 20 to 30% too narrow, by our tests."], "values": {"r²SCAN_gap_without_the_coupling_eV": 2.69, "r²SCAN_gap_with_the_coupling_eV": 2.69, "valence_top_at": "near k = (0.25, 0, 0.25)", "conduction_bottom_at": "zone-boundary point k = (0.5, 0, 0)", "valence_spin_splitting_meV": 0, "valence_spin_splitting_coefficient_α_eV_Å": 0, "conduction_spin_splitting_meV": 0, "conduction_spin_splitting_coefficient_α_eV_Å": 0}, "structure": {"cell": {"a": 6.244, "b": 6.026, "c": 8.329, "beta": 105.99}, "sites": [["Cs", "2e", 0.2208, 0.25, 0.4299], ["Th", "2e", 0.2817, 0.25, 0.9447], ["Re", "2e", 0.7529, 0.25, 0.8555], ["N", "2e", 0.934, 0.25, 0.7205], ["N", "2e", 0.9497, 0.25, 0.0555], ["N", "4f", 0.4382, 0.5157, 0.158]], "relaxed_in": "r²SCAN", "starting_structure": "a calculated one from the Alexandria database"}, "ground_state": {"method": "r²SCAN", "program": "dft", "energy_above_hull_meV_per_atom": 0, "magnetic_order": "none"}, "notes_on_the_results": {"notes": ["Without the coupling, neither edge is a threefold level that lies clear of the other bands, so no split-off energy is given."]}, "run_times": {"this_property": ["r²SCAN+SOC single point with band energies (14 atoms, 36 k-points, with a search for the band edges over many further k-points): 21 s on 16 vCPUs (Intel Xeon)."]}}